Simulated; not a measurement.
{"formula": "Y12Ni6Pt", "space_group": "Im-3", "property": "Bader charges", "method": {"name": "r²SCAN, with Bader's analysis of the density", "program": "our DFT code", "known_error": "In our tests on over 100 crystals, our DFT code's and VASP's mean charges of an element differed by 0.01 e in the median, and by about 0.3 e at most, in perchlorates, where our DFT code's match a calculation with all the electrons."}, "notes": ["A Bader charge is not an oxidation state: in a salt it's usually smaller, and in an alloy it also counts how the atoms share the space.", "Our own script averages the atoms' charges, and gives any maximum of the density on a bond between two like atoms of a non-metal or metalloid to those atoms.", "Electrons between the atoms, as in an electride, count as an atom's unless the density has a maximum there.", "The values leave out spin–orbit coupling."], "caution": "The crystal's structure or ground state is in some doubt; see the notes after the results.", "structure": {"cell": {"a": 9.597}, "sites": [["Y", "24g", 0, 0.1857, 0.2985], ["Ni", "12e", 0.1232, 0, 0.5], ["Pt", "2a", 0, 0, 0]], "relaxed_in": "r²SCAN", "starting_structure": "a calculated one from the Alexandria database"}, "values": {"mean_charges_e": {"Y": 1.25, "Ni": -1.79, "Pt": -2.91}, "mean_basin_volumes_Å3": {"Y": 19.5, "Ni": 25.1, "Pt": 44.0}, "electrons_outside_the_atoms_per_formula_unit": 1.36}, "ground_state": {"method": "r²SCAN", "program": "our DFT code", "energy_above_hull_meV_per_atom": 55, "magnetic_order": "ferromagnetic", "kind_of_order_is_decided_in_this_method": false}, "notes_on_the_results": {"notes": ["The density has maxima away from the nuclei, whose 1.36 electrons per formula unit belong to no atom.", "The basins leave out 3% of the cell, where the density is under 0.001 electrons per bohr³ or belongs to no atom.", "The remaining notes are on the crystal's structure and ground state.", "The magnetic order is undecided, since the lowest states are too close to rank with confidence. DFT often gives a metal weak moments that the real one lacks, so this one's may not be real."]}, "run_times": {"this_property": ["Our DFT code, r²SCAN single point with Bader charges (19 atoms, 6×6×6 k-mesh, spin-polarised): 54 s on 16 vCPUs (Intel Xeon)."]}}